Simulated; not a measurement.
{"formula": "CaRu(BO3)2", "space_group": "R-3", "property": "refractive index and optical absorption", "method": {"name": "r²SCAN by independent particles, moved to HSE06's gap, without excitons, local fields, phonons or spin–orbit coupling", "program": "dft", "known_error": "We have no test on magnets, and in our tests on 54 other crystals with direct gaps over 1.2 eV, it missed the refractive index measured below the gap by 3% on average."}, "notes": ["The onsets share the error of HSE06's gap. In our one test on a magnet of a 4d or 5d metal HSE06's gap was about 2 eV wider than the measured one, and in 44 magnetic insulators of 3d metals it missed by 0.7 eV on average.", "The remaining notes are on the crystal's structure and ground state.", "r²SCAN can choose the wrong magnetic order, or give one to a crystal that really has none."], "caution": "Some of these results are doubtful; see the notes after them.", "values": {"refractive_index_at_long_wavelengths": 2.02, "electronic_permittivity": 4.08, "refractive_index_at_589_nm": 2.18, "refractive_index_at_589_nm_by_polarisation": {"across c": 2.27, "along c": 2.01}, "birefringence_at_long_wavelengths": 0.201, "birefringence_at_589_nm": 0.329, "abbe_number": null, "onset_of_direct_absorption_at_1_per_μm_eV": 2.21, "onset_above_band_gap_eV": 0.08, "onset_of_direct_absorption_at_10_per_μm_eV": 3.59, "direct_absorption_at_589_nm_per_μm": 0, "efficiency_of_an_ideal_solar_cell_0.5_μm_thick_by_direct_absorption_percent": 13.1}, "structure": {"cell": {"a": 4.806, "c": 15.881}, "sites": [["Ca", "3a", 0, 0, 0], ["Ru", "3b", 0, 0, 0.5], ["B", "6c", 0, 0, 0.2369], ["O", "18f", 0.0333, 0.3013, 0.2403]], "relaxed_in": "r²SCAN", "starting_structure": "a calculated one from the Open Quantum Materials Database"}, "ground_state": {"method": "r²SCAN", "program": "dft", "energy_above_hull_meV_per_atom": 69, "magnetic_order": "antiferromagnetic"}, "notes_on_the_results": {"notes": ["Every transition is moved up by 1.59 eV, which makes the least direct gap 2.18 eV, as in HSE06. The band gap in HSE06 is 2.13 eV, and without phonons nothing is absorbed between the two.", "The transition across r²SCAN's least direct gap is forbidden or nearly so: its Kane energy 2|p|²/m is under 0.01 eV. No transition at that point up to 3.0 eV higher has a mean Kane energy of 1 eV.", "The polarisations' onsets lie close together: their spread, from where one reaches 1 per μm to where all do, is 0.06 eV.", "Up to 9 eV, the mean ε₂, smoothed by 0.1 eV, has 6 peaks, of which the lowest in energy and the most prominent are 1.2 at 2.4 eV, 2.8 at 4.6 eV, 3.0 at 5.5 eV and 4.1 at 7.9 eV.", "The mean index doesn't rise from 656 nm to 486, where it is 2.12 and 1.80, so it has no Abbe number.", "The mean indices, the absorption, its onsets and the efficiency are from n and k averaged over the three principal polarisations, whose permittivities are the eigenvalues of the complex tensor. The electronic permittivity is the mean of those eigenvalues in the static limit, and so needn't be the mean index squared. At 589 nm the three polarisations have indices of 2.00, 2.21 and 2.33. The calculated state has less symmetry than the space group, so the principal polarisations aren't those that the space group singles out, and this spectrum is that of one domain. A figure across c is from ε averaged over that plane.", "Sunlight (AM1.5G) offers 11.9 mA/cm² above the band gap of 2.13 eV, of which a film 500 nm thick on a mirror, with no reflection at its front, absorbs 7.8. With only the radiative loss of a perfect absorber with that gap, a film's efficiency would be 13.1%. That is as uncertain as the absorption near the edge.", "The shift exceeds the gap that it corrects, so the strength of the absorption near the edge is uncertain. Where that absorption is strong, the index is uncertain too, even at long wavelengths. In a magnet one shift for all transitions is crude, and those within an ion's own shell, which colour many such crystals, are missing. Its magnetic order, with its orbitals, has less symmetry than the given structure, and so adds to any difference between polarisations. Domains, or warmth, would average that part out.", "The order of its spins splits polarisations that the given structure makes alike, so the spread of the onsets is unsure, and the birefringence may owe something to that order.", "HSE06 can hold up moments and open a false gap in a compound of a 4d or 5d metal that is really a metal, as many ruthenates and molybdates are.", "The remaining notes are on the crystal's structure and ground state.", "In its magnetic order, a distortion strains the crystal by up to 1.1% and shifts atoms by up to 0.02 Å, which is averaged out in the structure that is given.", "Without a U, the gap in r²SCAN of a compound with moments on an open d shell can be several times too narrow.", "The ground state leaves out spin–orbit coupling, which is strong on Ru, and can change or remove the moments, and with them the order and any gap."]}, "run_times": {"this_property": ["HSE06 single point with band energies (20 atoms, 45 k-points, bands at 7 k-points, spin-polarised): 66 s on 16 vCPUs (AMD EPYC).", "r²SCAN single point with independent-particle optics (20 atoms, 256 k-points, 139 bands, k·p interpolation between the k-points, spin-polarised): 85 s on 16 vCPUs (AMD EPYC).", "r²SCAN single point with independent-particle optics (20 atoms, 256 k-points, 1 k-point for the optics, 45 empty bands, spin-polarised): 61 s on 16 vCPUs (AMD EPYC).", "Together these used 57 vCPU-minutes."]}}